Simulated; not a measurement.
{"material": "amorphous SiO₂/largely crystalline HfO₂ with an oxide layer of 75% Lu and 25% W", "family": "dipole layers between amorphous silica and largely crystalline hafnia", "design": {"dopant": "W", "codopant": "Lu", "share": 75}, "added_cations_1e14_per_cm2": {"Lu": 5.44, "W": 1.81}, "method": "Learned potentials made this structure. NEP89 quenched the two films, and PET-MAD relaxed them, and then, with every mass set to 25 u, melted the middle of the stack at 5000 K, held it at 3200 K for 4.5 ps, cooled it to 1400 K in 9 ps and then to 100 K, and relaxed it. r²SCAN at 500 eV (PAW, Γ point, dipole correction) then relaxed it for up to 12 steps, towards 0.12 eV/Å. Atoms tagged 0 stayed where the potentials put them, and those tagged 2 moved as one body. The undoped stacks' and crystalline oxides' values were calculated beforehand in the DFT code, with the same PAW files. A threshold shift is the vacuum step of a blank, which is the same stack with a layer of HfO₂, less this stack's.", "check_against_measurements": "This method missed its check: for six elements, differences between mean shifts were 0.32 V off, where 0.25 was allowed and predicting no change gives 0.44. That supports a large change's direction, and not its size. The other quantities are unchecked. No measured shift was compared for Lu. No measured shift was compared for W.", "limits": "There is no silicon channel, gate metal or fixed charge, and the layer was put at the interface by hand. The potentials have no explicit long-range electrostatics. PET-MAD's energies favour large dipoles more than r²SCAN's do, so it probably exaggerates differences between layers. The slab's free faces can set its gap. The melt's height is fixed by an assumed volume for each oxide, which the added thickness mostly repeats.", "note": "This is one small glass. Its step scatters from glass to glass by 0.6 to 1.2 V, depending on the layer, so only the mean of many is a prediction. A state's shares are as the DFT code divides it among the atoms, and another division would give other shares.", "zero_of_the_shifts": "The blank only adds HfO₂ to HfO₂, which should shift nothing, yet its vacuum step lies 0.26 ± 0.05 V from that of the stack with no layer, for an unknown cause. So the zero of these shifts is unsure by about that much, and those from the blank were mostly more negative than the measured ones. This layer's mean shift is negative from the blank and positive from the stack with no layer, so the calculation doesn't show which way it moves a threshold.", "threshold_shift_of_all_cells_V": {"mean": -0.104, "standard_error": 0.07, "cells": 127, "mean_from_the_stack_with_no_layer": 0.164}, "r2SCAN": {"vacuum_step_hafnia_less_silica_eV": -1.489, "slab_gap_eV": 3.79, "highest_filled_state_shares": {"O": 0.95, "Si": 0.0, "Hf": 0.04, "W": 0.0, "Lu": 0.0}, "lowest_empty_state_shares": {"O": 0.41, "Si": 0.01, "Hf": 0.01, "W": 0.52, "Lu": 0.05}, "threshold_shift_V": -0.434, "largest_force_left_eV_per_angstrom": 0.107, "dopants": {"Lu": {"effective_coordination_number": 5.26, "oxygen_bond_angstrom": 2.216, "share_of_its_oxygens_on_Si": 0.5, "share_of_its_oxygens_on_Hf": 0.37}, "W": {"effective_coordination_number": 4.46, "oxygen_bond_angstrom": 1.832, "share_of_its_oxygens_on_Si": 0.11, "share_of_its_oxygens_on_Hf": 0.22}}, "Si_O_Si_bridges": 41, "oxygens_on_one_Si": 14, "O_O_bonds": 0}, "structure_from_the_learned_potentials": {"cell_angstrom": [10.5, 10.5, 29.0], "elements": "O O O O O Si O Si O O O O Si O Si O Si O Si O O O O Si O Si Si Si O Si O O O Si O Si Si O Si Si O O Si O O Si O Si O O O O O O O Si Si O O O O Si O O O O O O Si O O Si O O O O Hf O Hf Hf Hf Hf O O O O O O O Hf O O O O O O Hf O Hf Hf O O O O O O Hf O O O O Hf O Hf O O O Hf O Hf O O O O Hf O O O O O Hf Hf Hf O O Hf Hf O O Hf O Hf Hf Hf O O O O W Lu O O O O Lu O O O O Lu O Lu Lu O O W Lu", "tags": "11101000101010011001111111101001000111111101001000110011101000000100001011211122222121222121112122121111212211212121222222112212221211111211211211111111111111111111111", "positions_angstrom": [[4.072, 2.119, 9.815], [2.178, 8.072, 9.9], [3.004, 6.13, 12.43], [7.817, 4.798, 7.819], [0.909, 4.658, 11.655], [1.522, 1.25, 6.068], [5.402, 3.393, 7.562], [4.64, 0.647, 6.199], [5.881, 3.377, 11.476], [2.52, 8.545, 5.248], [4.223, 4.601, 9.634], [1.077, 5.396, 6.548], [4.277, 0.63, 9.254], [9.558, 6.74, 7.78], [8.636, 4.002, 6.662], [9.473, 1.112, 9.244], [4.52, 10.154, 12.169], [3.071, 0.876, 5.954], [10.462, 2.067, 8.421], [3.729, 0.751, 13.014], [8.458, 10.25, 13.531], [7.563, 6.748, 9.566], [2.001, 3.895, 13.969], [7.118, 6.983, 11.123], [9.511, 2.684, 11.411], [6.312, 6.634, 14.762], [7.518, 9.865, 12.251], [1.106, 8.886, 5.965], [7.73, 5.833, 12.026], [4.436, 5.568, 5.567], [0.708, 10.421, 5.505], [0.727, 3.005, 9.539], [4.964, 9.688, 5.565], [10.241, 6.297, 6.36], [1.336, 2.779, 5.462], [4.592, 3.86, 16.778], [4.477, 3.398, 10.73], [7.952, 0.551, 11.229], [2.289, 4.614, 12.538], [9.47, 1.028, 10.883], [9.196, 4.984, 14.584], [9.505, 4.975, 9.856], [2.011, 4.146, 6.095], [7.748, 8.433, 11.557], [1.316, 8.785, 7.592], [4.153, 4.334, 8.046], [0.108, 10.481, 11.384], [5.995, 3.208, 6.037], [0.04, 7.7, 5.582], [4.352, 5.691, 7.187], [5.45, 7.034, 11.272], [6.714, 0.187, 15.67], [7.597, 3.036, 5.932], [9.241, 5.176, 5.693], [2.924, 10.322, 8.962], [10.417, 3.877, 10.629], [4.3, 7.167, 12.418], [9.753, 3.099, 7.403], [5.994, 9.903, 12.803], [5.626, 4.54, 5.172], [3.855, 8.33, 7.487], [4.02, 8.399, 5.857], [4.667, 7.1, 5.121], [5.421, 1.825, 5.433], [1.115, 1.322, 7.613], [4.88, 10.356, 10.577], [2.792, 3.655, 7.448], [5.012, 0.698, 7.783], [2.661, 8.774, 8.509], [3.067, 4.83, 5.053], [3.363, 3.559, 11.923], [8.626, 5.834, 8.748], [2.273, 8.265, 20.228], [2.283, 1.99, 16.237], [2.264, 1.994, 23.946], [5.931, 5.532, 20.079], [3.958, 9.422, 19.8], [5.689, 8.255, 19.873], [7.513, 8.392, 23.519], [2.262, 5.805, 22.424], [0.513, 8.393, 23.522], [0.513, 3.141, 23.521], [7.514, 6.919, 22.131], [7.441, 0.051, 18.292], [0.512, 9.643, 21.937], [9.252, 0.278, 20.211], [0.514, 1.67, 22.131], [5.764, 7.247, 23.945], [0.514, 4.393, 21.939], [5.515, 6.783, 18.322], [9.261, 9.686, 23.892], [9.279, 2.964, 19.924], [2.158, 5.505, 20.356], [9.286, 8.238, 20.02], [9.262, 1.994, 23.945], [9.375, 7.306, 16.404], [4.014, 8.392, 23.522], [7.512, 1.669, 22.131], [5.786, 1.444, 18.724], [5.762, 5.805, 22.423], [0.609, 8.007, 18.333], [2.319, 2.992, 19.786], [7.804, 2.432, 14.221], [5.939, 7.22, 16.273], [2.263, 7.245, 23.947], [8.315, 5.07, 17.951], [5.762, 0.556, 22.421], [9.263, 7.245, 23.946], [5.76, 0.245, 20.316], [2.252, 0.292, 20.207], [4.011, 4.391, 21.94], [0.512, 9.46, 19.819], [7.512, 9.642, 21.935], [2.237, 6.863, 18.799], [4.011, 9.642, 21.938], [7.54, 7.725, 18.31], [2.26, 9.687, 23.895], [2.262, 0.556, 22.422], [0.513, 6.92, 22.132], [9.263, 0.557, 22.42], [5.763, 1.996, 23.946], [5.762, 4.437, 23.897], [7.379, 2.649, 18.206], [0.921, 6.128, 15.345], [7.513, 3.141, 23.522], [4.013, 1.669, 22.132], [0.714, 5.45, 18.174], [4.012, 6.918, 22.135], [7.511, 4.392, 21.938], [2.26, 4.436, 23.898], [7.562, 4.166, 19.694], [9.263, 5.806, 22.422], [7.514, 9.254, 19.861], [3.846, 8.023, 18.192], [9.327, 5.527, 20.238], [2.221, 1.527, 18.278], [4.056, 4.115, 19.885], [9.262, 4.435, 23.895], [4.035, 0.362, 18.312], [9.296, 1.542, 18.45], [5.763, 9.687, 23.894], [0.531, 4.121, 19.762], [9.428, 6.764, 18.521], [4.013, 3.141, 23.523], [7.723, 7.451, 14.507], [5.212, 2.826, 15.673], [4.227, 2.886, 18.093], [0.489, 2.872, 18.039], [8.246, 0.815, 15.09], [7.552, 3.876, 16.21], [3.59, 8.702, 12.296], [5.764, 2.952, 20.109], [10.473, 7.578, 13.254], [0.524, 0.342, 18.284], [1.223, 8.7, 11.637], [6.544, 5.039, 14.567], [5.832, 4.787, 17.285], [3.279, 4.552, 16.205], [3.84, 5.567, 18.539], [7.375, 3.967, 12.77], [5.056, 7.085, 13.832], [7.641, 8.685, 16.382], [3.475, 2.284, 14.482], [9.271, 10.095, 15.962], [8.963, 2.071, 16.384], [9.858, 6.654, 14.715], [1.281, 4.073, 16.174]]}, "structure_after_r2SCAN": {"cell_angstrom": [10.5, 10.5, 29.0], "elements": "O O O O O Si O Si O O O O Si O Si O Si O Si O O O O Si O Si Si Si O Si O O O Si O Si Si O Si Si O O Si O O Si O Si O O O O O O O Si Si O O O O Si O O O O O O Si O O Si O O O O Hf O Hf Hf Hf Hf O O O O O O O Hf O O O O O O Hf O Hf Hf O O O O O O Hf O O O O Hf O Hf O O O Hf O Hf O O O O Hf O O O O O Hf Hf Hf O O Hf Hf O O Hf O Hf Hf Hf O O O O W Lu O O O O Lu O O O O Lu O Lu Lu O O W Lu", "tags": "11101000101010011001111111101001000111111101001000110011101000000100001011211122222121222121112122121111212211212121222222112212221211111211211211111111111111111111111", "positions_angstrom": [[4.103, 2.061, 9.842], [2.213, 8.041, 9.883], [3.126, 6.083, 12.379], [7.817, 4.798, 7.819], [1.05, 4.679, 11.521], [1.522, 1.25, 6.068], [5.402, 3.393, 7.562], [4.64, 0.647, 6.199], [6.029, 3.324, 11.323], [2.52, 8.545, 5.248], [4.238, 4.572, 9.632], [1.077, 5.396, 6.548], [4.304, 0.591, 9.24], [9.558, 6.74, 7.78], [8.636, 4.002, 6.662], [9.44, 1.156, 9.234], [4.596, 10.086, 12.046], [3.071, 0.876, 5.954], [10.462, 2.067, 8.421], [3.685, 0.682, 12.743], [8.59, 10.12, 13.371], [7.543, 6.794, 9.438], [2.036, 3.813, 13.798], [7.086, 7.043, 10.972], [9.531, 2.785, 11.363], [6.583, 6.6, 14.485], [7.544, 9.891, 12.144], [1.106, 8.886, 5.965], [7.699, 5.901, 11.872], [4.436, 5.568, 5.567], [0.708, 10.421, 5.505], [0.761, 3.009, 9.5], [4.964, 9.688, 5.565], [10.241, 6.297, 6.36], [1.336, 2.779, 5.462], [4.92, 3.76, 16.412], [4.586, 3.356, 10.676], [7.946, 0.663, 11.216], [2.398, 4.599, 12.435], [9.467, 1.117, 10.867], [9.378, 4.97, 14.186], [9.529, 5.017, 9.858], [2.011, 4.146, 6.095], [7.696, 8.512, 11.352], [1.316, 8.785, 7.592], [4.153, 4.334, 8.046], [0.142, 10.638, 11.372], [5.995, 3.208, 6.037], [0.04, 7.7, 5.582], [4.352, 5.691, 7.187], [5.43, 7.058, 11.061], [7.041, 0.287, 15.556], [7.597, 3.036, 5.932], [9.241, 5.176, 5.693], [2.916, 10.317, 8.998], [10.489, 3.925, 10.565], [4.387, 7.13, 12.299], [9.753, 3.099, 7.403], [6.044, 9.953, 12.768], [5.626, 4.54, 5.172], [3.855, 8.33, 7.487], [4.02, 8.399, 5.857], [4.667, 7.1, 5.121], [5.421, 1.825, 5.433], [1.115, 1.322, 7.613], [4.998, 10.25, 10.466], [2.792, 3.655, 7.448], [5.012, 0.698, 7.783], [2.661, 8.774, 8.509], [3.067, 4.83, 5.053], [3.536, 3.537, 11.929], [8.626, 5.834, 8.748], [2.676, 8.114, 19.862], [2.598, 1.902, 15.925], [2.684, 1.824, 23.566], [6.356, 5.357, 19.735], [4.362, 9.272, 19.421], [6.075, 8.09, 19.545], [7.934, 8.222, 23.139], [2.682, 5.636, 22.044], [0.934, 8.223, 23.141], [0.934, 2.971, 23.141], [7.934, 6.749, 21.751], [7.846, -0.146, 17.942], [0.933, 9.473, 21.556], [9.67, 0.123, 19.826], [0.934, 1.5, 21.751], [6.185, 7.077, 23.565], [0.934, 4.223, 21.558], [5.904, 6.637, 18.003], [9.682, 9.516, 23.512], [9.669, 2.804, 19.567], [2.528, 5.363, 19.983], [9.703, 8.084, 19.67], [9.683, 1.824, 23.565], [9.677, 7.272, 16.084], [4.434, 8.222, 23.142], [7.933, 1.499, 21.751], [6.206, 1.27, 18.307], [6.183, 5.635, 22.043], [1.01, 7.858, 17.964], [2.742, 2.847, 19.427], [8.08, 2.382, 13.959], [6.264, 7.165, 16.008], [2.683, 7.075, 23.567], [8.71, 4.94, 17.589], [6.183, 0.386, 22.04], [9.684, 7.075, 23.566], [6.17, 0.091, 19.924], [2.673, 0.138, 19.837], [4.432, 4.221, 21.56], [0.923, 9.311, 19.442], [7.933, 9.472, 21.555], [2.639, 6.721, 18.437], [4.432, 9.472, 21.558], [7.926, 7.57, 17.998], [2.681, 9.517, 23.515], [2.683, 0.386, 22.042], [0.934, 6.75, 21.752], [9.684, 0.387, 22.04], [6.184, 1.826, 23.566], [6.183, 4.267, 23.517], [7.792, 2.487, 17.808], [1.136, 6.029, 14.987], [7.934, 2.971, 23.141], [4.434, 1.499, 21.752], [1.097, 5.3, 17.808], [4.433, 6.748, 21.755], [7.931, 4.222, 21.558], [2.681, 4.266, 23.518], [7.968, 3.99, 19.322], [9.684, 5.636, 22.042], [7.915, 9.083, 19.514], [4.239, 7.879, 17.839], [9.742, 5.368, 19.868], [2.645, 1.39, 17.921], [4.49, 3.937, 19.516], [9.683, 4.265, 23.514], [4.444, 0.21, 17.926], [9.734, 1.402, 18.074], [6.184, 9.517, 23.514], [0.936, 3.975, 19.424], [9.82, 6.634, 18.176], [4.434, 2.971, 23.142], [7.983, 7.429, 14.221], [5.461, 2.766, 15.244], [4.622, 2.736, 17.71], [0.884, 2.715, 17.748], [8.571, 0.801, 14.857], [7.914, 3.821, 15.867], [3.685, 8.657, 12.232], [6.187, 2.771, 19.712], [10.677, 7.628, 12.984], [0.953, 0.194, 17.918], [1.341, 8.872, 11.589], [6.782, 5.005, 14.334], [6.186, 4.644, 16.954], [3.574, 4.473, 15.921], [4.247, 5.427, 18.237], [7.604, 3.958, 12.528], [5.273, 7.059, 13.634], [7.957, 8.662, 16.128], [3.672, 2.29, 14.134], [9.605, 10.079, 15.728], [9.458, 2.082, 16.009], [10.081, 6.614, 14.395], [1.55, 3.983, 15.949]]}, "run_times": ["melt and quench of 2 cells with the learned potential PET-MAD, 64 runs (167 atoms): 3,317 to 6,830 s each on 4 vCPUs (AMD EPYC).", "r²SCAN relaxation, 128 runs (167 atoms): 148 to 882 s each on 16 vCPUs (AMD EPYC, Intel Xeon).", "HSE06 single point, 4 runs (167 atoms): 535 to 853 s each on 16 vCPUs (AMD EPYC, Intel Xeon)."]}